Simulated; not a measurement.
{"formula": "SiAs2", "space_group": "Pbam", "property": "point defect", "of": {"defect": "O on As's site", "site": ["As", "4g", 0.1671, 0.2942, 0]}, "method": {"name": "r²SCAN+rVV10 supercell at one k-point, searched from several starting structures in PBEsol, corrected for its size, and set against HSE06's band edges", "program": "VASP 6.6.1, with our DFT code for the band edges and the permittivity, and pydefect 0.10.1 for the correction", "known_error": "Twenty donors' levels were 0.15 eV from measured ones on average, but the seven deeper than 0.1 eV were 0.4 off and the worst 1.4; formation energies were 0.5 eV off for Schottky and Frenkel pairs, nearly all in halides, and a like calculation of neutral oxygen vacancies was 0.8 eV off."}, "notes": ["O₂ is taken as no richer than at 1000 K and 1 bar, and all else is at 0 K.", "Only the nearest neighbours are listed, so longer bonds may be left out.", "The remaining notes are on the crystal's structure and ground state.", "The gap in r²SCAN+rVV10 is typically 20 to 30% too narrow, by our tests."], "structure": {"cell": {"a": 10.171, "b": 15.047, "c": 3.65}, "sites": [["Si", "4g", 0.0918, 0.1462, 0], ["Si", "4h", 0.1897, 0.7641, 0.5], ["As", "4g", 0.1671, 0.2942, 0], ["As", "4g", 0.2277, 0.5449, 0], ["As", "4h", 0.0472, 0.8896, 0.5], ["As", "4h", 0.0983, 0.6141, 0.5]], "relaxed_in": "r²SCAN+rVV10", "starting_structure": "a calculated one from the Materials Project"}, "values": {"host_band_gap_eV": 1.5, "stable_charges": [1, 0, -1], "transition_levels": [{"charges": "+1/0", "above_valence_band_eV": 0.35, "below_conduction_band_eV": 1.15}, {"charges": "0/-1", "above_valence_band_eV": 0.96, "below_conduction_band_eV": 0.54}], "formation_energy_with_fermi_level_at_valence_band_top_eV": {"+1": 2.21, "0": 2.56, "-1": 3.52}, "formation_energy_with_fermi_level_in_mid_gap_eV": 2.56, "growth_for_these_energies": {"favours_the_defect": "most", "chemical_potentials_from_elements_at_0_K_eV": {"O": -4.43, "As": 0.0}, "in_equilibrium_with": ["solid SiO₂ from the Materials Project"]}, "unpaired_electrons": {"+1": 0, "0": 1, "-1": 0}, "capture_of_a_carrier": {"charge_before": -1, "captures": "hole", "zero_phonon_line_eV": 0.96, "relaxation_energy_eV": 0.28, "mean_phonon_energy_meV": 25, "huang_rhys_factor": 11.2, "classical_barrier_to_nonradiative_capture_eV": 0.4, "emission_peak_if_radiative_eV": 0.67, "emission_width_at_300_K_eV": 0.3}}, "ground_state": {"method": "r²SCAN+rVV10", "program": "our DFT code", "energy_above_hull_meV_per_atom": 0, "magnetic_order": "none"}, "notes_on_the_results": {"notes": ["Charges from +1 to −1 were calculated, in a supercell of 72 atoms whose images lie 10.2 Å apart. There, at one mean-value k-point, away from Γ, VASP relaxed ten defect structures with PBEsol, and then, with r²SCAN+rVV10, the best at each charge that the defect held. A relaxation stops, often at its first step in the second functional, once it is predicted to gain under 4 meV more in the first or 8 meV in the second, and that gain is counted. One that runs out of steps may have up to 50 meV left. The size correction (after Kumagai and Oba) uses a static permittivity of 9.1 to 12.5 by axis. Of three sites it is on the one that is lowest at a charge of +1, by 0.05 and 0.51 eV in PBEsol. Its other charges were started only there, and on another site its levels may differ. Of the four sites that As has, only three were calculated.", "Aligned by the mean electrostatic potential, HSE06's valence-band top lies 0.16 eV below r²SCAN+rVV10's, and its conduction-band bottom 0.19 eV above r²SCAN+rVV10's, whose gap is 1.15 eV with the supercell's settings. Unless it is said below, a deep level stays put while those edges move, so its depth changes by that edge's shift.", "At a charge of +1, it has 3 Si at 1.87 Å, where As had 3 Si at 2.37 Å, and lies 0.9 Å off the site. At a charge of 0, with one unpaired electron and 49% of the atoms' spin on one Si, it has 2 Si at 1.68 Å, where As had 3 Si at 2.37 Å (of which 1 Si is now 3.36 Å away), and lies 0.9 Å off the site, and one Si atom has moved 0.8 Å away from the defect's site. At a charge of −1, it has 2 Si at 1.68 Å, where As had 3 Si at 2.37 Å (of which 1 Si is now 3.62 Å away), and lies 0.8 Å off the site, and one Si atom has moved 1.1 Å away from the defect's site.", "At a charge of −1 the defect can capture a hole from the valence-band top, which frees 0.96 eV. The atoms then move, by 2.9 amu^½ Å in mass-weighted distance, and give 0.28 eV to phonons, so the emission peaks at 0.67 eV. By the forces that set off that motion, the phonons' mean energy is 25 meV, and so the Huang–Rhys factor is 11. That makes the band 0.20 eV wide at half its height in the cold, and 0.30 eV at 300 K. The two states' parabolas cross 0.40 eV up, which is the classical barrier to capture without light. Any error in HSE06's gap passes into these energies. Stiff modes rule the phonons' mean energy, so the Huang–Rhys factor is a lower bound. In our tests in GaN, this method's emission peaks were 0.15 to 0.9 eV too low."]}, "run_times": {"this_property": ["Our DFT code, r²SCAN single point (24 atoms, 20 k-points): 8 s on 16 vCPUs (AMD EPYC).", "Our DFT code, r²SCAN single point (24 atoms, 72 k-points): 31 s on 4 vCPUs (Intel Xeon 6975P-C).", "Our DFT code, r²SCAN single point with band energies, 4 runs (24 atoms): from 23 s (20 k-points, bands at 15 k-points) to 31 s (20 k-points, bands at 7 k-points) on 4 vCPUs, summing to 1.9 min.", "Our DFT code, HSE06 single point with band energies (24 atoms, 32 k-points, bands at 2 k-points): 4.0 min on 32 vCPUs (AMD EPYC).", "Our DFT code, r²SCAN DFPT Γ-point phonons, permittivity and Born charges with their ground state (24 atoms, 40 k-points, further k-points of its own for the field's response): 4.3 min on 16 vCPUs (AMD EPYC).", "pydefect, finite-size charge corrections, 10 runs: 2 to 3 s each on 4 vCPUs (AMD EPYC), summing to 23 s.", "Its runs, timed or not, include those on the perfect crystal, and any on an element, but not those behind its hull of competing phases."]}}